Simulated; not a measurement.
{"formula": "TaO2Cl", "space_group": "Cmcm", "property": "electric field gradients and quadrupole couplings", "method": {"name": "r²SCAN+rVV10", "program": "dft", "known_error": "In our tests on 74 crystals, 83 quadrupole couplings of various elements lay typically 10% from the measured ones, and within 25% four times in five, though small ones can be far off."}, "notes": ["The gradients are for atoms at rest. Vzz is the tensor's principal value of largest size. A coupling is the size of eQVzz/h, for the isotope's tabulated quadrupole moment Q (Stone, IAEA, INDC(NDS)-0833, 2021). A site's number counts its element's sites in the structure's order.", "Spin–orbit coupling is left out, which can move the gradients at and beside Ta. In our tests it moved some heavy elements' by next to nothing, and Bi's in Bi₂Se₃ by over half.", "The remaining notes are on the crystal's structure and ground state.", "The gap in r²SCAN+rVV10 is typically 20 to 30% too narrow, by our tests."], "caution": "Some of these results are doubtful; see the notes after them.", "values": {"sites": {"Ta": {"Vzz_1e21_V_per_m2": -49.4, "asymmetry": 0.69, "isotope": "181Ta", "quadrupole_coupling_size_MHz": 3786, "highest_NQR_line_MHz": 770}, "O1": {"Vzz_1e21_V_per_m2": -0.84, "asymmetry": 0.97, "isotope": "17O", "quadrupole_coupling_size_MHz": 0.523, "highest_NQR_line_MHz": 0.139}, "O2": {"Vzz_1e21_V_per_m2": -3.54, "asymmetry": 0.18, "isotope": "17O", "quadrupole_coupling_size_MHz": 2.19, "highest_NQR_line_MHz": 0.654}, "Cl": {"Vzz_1e21_V_per_m2": -12.1, "asymmetry": 0.6, "Vzz_axis": "along a", "isotope": "35Cl", "quadrupole_coupling_size_MHz": 23.8, "highest_NQR_line_MHz": 12.6}}}, "structure": {"cell": {"a": 3.805, "b": 18.129, "c": 3.657}, "sites": [["Ta", "4c", 0, 0.0792, 0.25], ["O", "4c", 0, 0.5908, 0.25], ["O", "4c", 0, 0.9657, 0.25], ["Cl", "4c", 0, 0.8173, 0.25]], "relaxed_in": "r²SCAN+rVV10", "starting_structure": "a calculated one from the Open Quantum Materials Database"}, "ground_state": {"method": "r²SCAN+rVV10", "program": "dft", "energy_above_hull_meV_per_atom": 9, "magnetic_order": "none"}, "notes_on_the_results": {"notes": ["By Löwdin's projections, Cl's p orbital along the axis of Vzz holds 1.92 electrons, and the two across it 1.74 each on average. These counts move charge from anions to cations, so they compare only between sites with like neighbours, and to about 0.03 electron. In our tests an imbalance of under 0.2 electron followed the gradient poorly.", "Where the asymmetry is near 1, Vzz's sign and axis say little."]}, "run_times": {"this_property": ["r²SCAN+rVV10 single point with electric field gradients (8 atoms, 280 k-points): 17 s on 4 vCPUs (Intel Xeon).", "r²SCAN+rVV10 single point (8 atoms, 280 k-points): 21 s on 4 vCPUs (Intel Xeon).", "Together these used 2.5 vCPU-minutes."]}}